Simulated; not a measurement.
{"formula": "BaY3Ru", "space_group": "P6_3/mmc", "property": "Mössbauer parameters", "of": {"nucleus": "99Ru"}, "method": {"name": "r²SCAN", "program": "dft", "known_error": "In our tests its isomer shifts missed 11 measured ones by 0.06 mm/s on average, of a range of 1.9."}, "notes": ["The parameters are for atoms at rest. Velocities are for the γ ray of 89.4 keV. The coupling is eQVzz, for the excited level's tabulated quadrupole moment Q of +231 mb (Stone, IAEA, INDC(NDS)-0833, 2021).", "The hyperfine field rests on the calculated magnetic order, leaves out its orbital and dipolar parts, which can be as large, and isn't given as a value. In our tests on two oxides, with parallel spins, it was 0.9 and 2.9 times the measured one.", "The isomer shift is against Ru metal, from the density at the nucleus by a straight line that is fitted to the measured shifts of 11 sites. Four of those are complex ions, which we calculated in salts of our own choice. We haven't compared this nucleus's calculated couplings with measured ones.", "The gradients are those of the magnetic state, whose order, uneven filling of the orbitals or slight distortion can give a site a gradient or an asymmetry that the structure's symmetry forbids."], "caution": "The crystal's structure or ground state is in some doubt; see the notes after the results.", "structure": {"cell": {"a": 7.899, "c": 6.282}, "sites": [["Ba", "2c", "1/3", "2/3", 0.25], ["Y", "6h", 0.8365, 0.673, 0.25], ["Ru", "2a", 0, 0, 0]], "relaxed_in": "r²SCAN", "starting_structure": "a calculated one from the Alexandria database"}, "values": {"sites": {"Ru": {"isomer_shift_mm_per_s": 0.15, "quadrupole_coupling_mm_per_s": -0.6, "Vzz_1e21_V_per_m2": -7.72, "asymmetry": 0, "Vzz_axis": "along c", "contact_hyperfine_field_T": null}}}, "ground_state": {"method": "r²SCAN", "program": "dft", "energy_above_hull_meV_per_atom": 58, "magnetic_order": "ferromagnetic", "kind_of_order_is_decided_in_this_method": false}, "notes_on_the_results": {"notes": ["At Ru the calculation gives a contact hyperfine field of −4.9 T, counted as positive along the crystal's net spin moment.", "By Löwdin's projections, Ru's d orbitals hold 7.58 electrons, and dxy + dx²−y² − (dxz + dyz)/2 − dz² is +0.09, with z along the axis of Vzz. These counts move charge from anions to cations, so they compare only between sites with like neighbours, and to about 0.03 electron. A positive imbalance makes Vzz more positive, but uneven p orbitals, which aren't counted, often outweigh it.", "The remaining notes are on the crystal's structure and ground state.", "The magnetic order is undecided, since a rougher run with opposed spins, which are slight within the atomic spheres, ended near or below parallel spins and wasn't followed up. DFT often gives a metal weak moments that the real one lacks, so this one's may not be real."]}, "run_times": {"this_property": ["r²SCAN single point with electric field gradients, 2 runs (10 atoms, spin-polarised): 62 s (640 k-points) and 1.9 min (1,573 k-points) on 16 vCPUs (Intel Xeon).", "r²SCAN single point, 2 runs (10 atoms, 392 k-points, spin-polarised): 34 to 60 s each on 16 vCPUs (Intel Xeon).", "Together these used 72 vCPU-minutes."]}}